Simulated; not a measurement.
{"formula": "MoF3", "space_group": "Pm-3m", "property": "electric field gradients and quadrupole couplings", "method": {"name": "r²SCAN+U (U = 2.7 eV on Mo)", "program": "dft", "known_error": "In our tests on 74 crystals, none a known magnet or with a U, 83 quadrupole couplings lay typically 10% from the measured ones, but small ones can be far off, and in four salts with nearly degenerate d orbitals Fe's Mössbauer splittings were mostly 1.6 to 3 times too large."}, "notes": ["The gradients are for atoms at rest. Vzz is the tensor's principal value of largest size.", "The gradients are those of the magnetic state, whose order, uneven filling of the orbitals or slight distortion can give a site a gradient or an asymmetry that the structure's symmetry forbids. Where it makes a site's atoms differ, the largest is given.", "The remaining notes are on the crystal's structure and ground state.", "A real form can lie above another if it is made at high pressure or temperature. DFT can also misrank two forms, as r²SCAN puts rutile above anatase, and hcp Co above bcc.", "The gap in r²SCAN+U may be too narrow, but a U on Mo or W can also open a gap in a crystal that is really a metal.", "r²SCAN+U can choose the wrong magnetic order, or give one to a crystal that really has none."], "structure": {"cell": {"a": 4.11}, "sites": [["Mo", "1a", 0, 0, 0], ["F", "3d", 0.5, 0, 0]], "relaxed_in": "r²SCAN+U (U = 2.7 eV on Mo)", "starting_structure": "a calculated one from the Materials Project"}, "values": {"sites": {"Mo": {"Vzz_1e21_V_per_m2": 0.0}, "F": {"Vzz_1e21_V_per_m2": 13.6, "asymmetry": 0.0, "Vzz_axis": "along ⟨100⟩ (towards a neighbouring Mo)"}}}, "ground_state": {"method": "r²SCAN+U", "program": "dft", "energy_above_hull_meV_per_atom": 28, "magnetic_order": "antiferromagnetic"}, "notes_on_the_results": {"notes": ["Among the atoms of F, Vzz lies along 3 different directions.", "By Löwdin's projections, F's p orbital along the axis of Vzz holds 1.76 electrons, and the two across it 1.94 each on average. These counts move charge from anions to cations, so they compare only between sites with like neighbours, and to about 0.03 electron. In our tests an imbalance of under 0.2 electron followed the gradient poorly.", "The remaining notes are on the crystal's structure and ground state.", "The crystal lies 28 meV per atom above another structure of this formula, a measured one (COD 4124659) in space group R-3c."]}, "run_times": {"this_property": ["r²SCAN+U single point with electric field gradients (8 atoms, 7×7×7 k-mesh, spin-polarised): 7 s on 4 vCPUs (AMD EPYC).", "r²SCAN+U single point (8 atoms, 7×7×7 k-mesh, spin-polarised): 10 s on 4 vCPUs (AMD EPYC).", "Together these used 68 vCPU-seconds."]}}